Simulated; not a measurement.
{"formula": "Y4NiTeSe2", "space_group": "P2/m", "property": "orbital make-up of the electronic states", "method": {"name": "r²SCAN+rVV10, with Löwdin's projections of the states", "program": "our DFT code", "known_error": "In our tests on 61 crystals, our DFT code and VASP agreed within 0.05 eV on a centre and 1 point on a share nine times in ten, but another choice of orbitals often changes a share by 10 to 60% of itself, and typically moves a centre by 0.1 eV, or by 0.3 for an early metal's d and 0.7 for a metal's p."}, "notes": ["Our DFT code projects the states on free atoms' orbitals, made orthogonal by Löwdin's method, and our own script averages over energy, so counts and shares are approximate.", "A shell's centre is the mean energy of the middle 80% of its filled states, over all its element's atoms, and its marks are the means around their 10% and 90% points. Its count includes its share of the bonds, so a formally empty shell has one too.", "Energies are from the Fermi level, and states are counted down to −12 eV, or −17 for Y 4d, Te 5s, Te 5p and Se 4p. A shell may have gaps between its marks, so its centre is a mean and needn't be a level. Weight in a distant band can pull a mark far out, and the centre too.", "Densities of states are of both spins, and are converged to about 5%, except beside narrow peaks and in dips. Those at the Fermi level are averaged over about 0.1 eV, so beside a steep edge they take in its tail.", "The rest of the states lies in shells that aren't named, such as most elements' outer s, or in no orbital, as between the atoms. Most metals' empty p shells aren't projected on, so their neighbours' counts and shares take in part of that weight.", "The d shell of Y is wide enough to take in part of the neighbours' states, so its weight in the filled states and at the Fermi level can be too high.", "These states are calculated without spin–orbit coupling, which would split Se 4p and Te 5p."], "values": {"filled_shells": {"Y 4d": {"electrons_per_atom": 2.1, "centre_eV": -2.72, "lower_mark_eV": null, "upper_mark_eV": -0.2}, "Ni 3d": {"electrons_per_atom": 8.9, "centre_eV": -1.81, "lower_mark_eV": -2.1, "upper_mark_eV": -1.5}, "Te 5s": {"electrons_per_atom": 1.6, "centre_eV": -12.62, "lower_mark_eV": -12.8, "upper_mark_eV": -12.1}, "Te 5p": {"electrons_per_atom": 4.5, "centre_eV": -4.25, "lower_mark_eV": -5.5, "upper_mark_eV": -2.9}, "Se 4p": {"electrons_per_atom": 4.7, "centre_eV": -4.47, "lower_mark_eV": -5.7, "upper_mark_eV": -3.1}}, "states_at_the_fermi_level_per_eV_per_atom": 0.59, "mean_states_per_eV_per_atom_in_ranges_from_the_fermi_level": {"−1.5 to 0 eV": 0.35, "−0.3 to 0 eV": 0.6, "0 to 0.3 eV": 0.65, "0 to 1.5 eV": 0.5}, "shares_at_the_fermi_level_percent": {"Y 4d": 73, "Ni 3d": 6, "Se 4p": 4, "Te 5p": 2, "the rest": 16}, "states_at_the_fermi_level_per_eV_per_atom_of_its_element": {"Y 4d": 0.86, "Ni 3d": 0.26, "Te 5s": 0.005, "Te 5p": 0.083, "Se 4p": 0.1}}, "structure": {"cell": {"a": 7.206, "b": 4.011, "c": 7.255, "beta": 108.41}, "sites": [["Y", "2m", 0.2528, 0, 0.774], ["Y", "2n", 0.2295, 0.5, 0.2182], ["Ni", "1a", 0, 0, 0], ["Te", "1f", 0, 0.5, 0.5], ["Se", "1e", 0.5, 0.5, 0], ["Se", "1g", 0.5, 0, 0.5]], "relaxed_in": "r²SCAN+rVV10", "starting_structure": "a calculated one from the Alexandria database"}, "ground_state": {"method": "r²SCAN+rVV10", "program": "our DFT code", "energy_above_hull_meV_per_atom": 97, "magnetic_order": "none"}, "notes_on_the_results": {"notes": ["Part of Y 4d lies far down, among the s bands, which pull its lower mark down to −8.0 eV, so that isn't given as a value.", "Within 1.5 eV of the Fermi level the density of states, per eV and atom and averaged over about 0.1 eV, is highest (0.80) at −0.40 eV. It stays above half of that from −0.68 to +0.38 eV. Unaveraged, it is under 0.002, as in a gap or a very light band, from about −1.38 to −1.18 eV."]}, "run_times": {"this_property": ["Our DFT code, r²SCAN+rVV10 single point with density of states (8 atoms, 225 k-points, 1,600-point k-mesh for the density of states): 21 s on 16 vCPUs (AMD EPYC)."]}}